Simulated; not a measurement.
{"formula": "YScZn", "space_group": "Pnma", "property": "optical response and colour of a metal", "method": {"name": "r²SCAN", "program": "dft", "known_error": "In our tests on 21 metals, its reflectance near 633 nm missed the measured one by 4 percentage points in the median, but by 19 to 28 in copper, TiN and AuAl₂, and in an earlier test by 38 in VN."}, "notes": ["The spectrum is that of independent particles, without local fields or spin–orbit coupling. The free electrons' damping isn't calculated, but taken as 0.1 eV. The transitions between bands are smeared by 0.1 eV, and their lifetimes, which would smooth peaks and dips, are left out.", "A reflectance is a flat surface's at normal incidence, and the colour is that of its mirror reflection in daylight. They and ε are means over polarisations. The film is free-standing and has that mean ε, and the sunlight is AM1.5G. The sphere is far smaller than the wavelength, and a value for a range is a mean over photon energy."], "caution": "Some of these results are doubtful; see the notes after them.", "structure": {"cell": {"a": 6.311, "b": 4.969, "c": 8.819}, "sites": [["Y", "4c", 0.1797, 0.25, 0.0796], ["Sc", "4c", 0.0131, 0.25, 0.6989], ["Zn", "4c", 0.2086, 0.25, 0.4065]], "relaxed_in": "r²SCAN", "starting_structure": "a calculated one from the Open Quantum Materials Database"}, "values": {"unscreened_plasma_energy_of_free_electrons_eV": null, "polarisation_of_plasmon_and_onset": "none, as they are those of the mean ε", "lowest_plasmon_eV": null, "interband_onset_eV": null, "reflectance_percent": {"450 nm": 50, "550 nm": 50, "633 nm": 52, "650 nm": 53}, "permittivity_at_633_nm": {"ε1": -0.96, "ε2": 17}, "interband_ε2": {"0.5 eV": 54, "0.75 eV": 49, "1 eV": 40, "1.25 eV": 30, "1.5 eV": 23, "2 eV": 16, "3 eV": 13, "5 eV": 5.3}, "plasmonic_quality_−ε1/ε2_at_633_nm": 0.06, "colour_CIELAB": {"L*": 76, "a*": 1, "b*": 0, "C*": 1}, "sunlight_absorbed_by_an_opaque_piece_percent": 44, "daylight_through_a_10_nm_film_percent": 28, "width_of_hyperbolic_range_eV": 0.0, "absorption_of_a_small_sphere_in_water_um2_per_um3": {"400 to 700 nm": 17, "700 to 1350 nm": 5.3}, "mean_interband_ε2_from_800_to_2500_nm": 39}, "ground_state": {"method": "r²SCAN", "program": "dft", "energy_above_hull_meV_per_atom": 4, "magnetic_order": "none"}, "notes_on_the_results": {"notes": ["In this method it is a semimetal, whose few free carriers depend on how the Fermi level is smeared. Their plasma energy comes out about 1.4 eV (1.5 along a, 1.5 along b and 1.3 along c), which is too rough to count as a value, and the plasmon gets none either.", "Up to 8 eV, the mean ε₂ of the transitions between bands has a local peak of 54 at 0.6 eV. It is already over 1 at 0.3 eV, the lowest energy that is looked at, so no onset is given.", "At 633 nm, by axis, ε is 0.64 + 16i along a, 1.8 + 17i along b and −5.4 + 18i along c. Depending on the polarisation, it reflects 49% along a, 49% along b and 58% along c, a contrast of 9 points.", "The absorption of a small sphere of it in water has no strong, clear peak between 0.5 and 5 eV, but rises to 82 μm² per μm³ by 5 eV. The sphere's plasmon needs ε₁ near −3.5 and a small ε₂.", "From 1.11 eV to 2.69 eV, ε₁ is negative for one polarisation and positive for another, and that is the widest of several such stretches. But to count as hyperbolic it has to be larger in size than ε₂ in both, and no such range is 0.05 eV wide. Within that stretch it comes nearest at 1.75 eV, where ε is −1.2 + 20i along a, 3.9 + 17i along b and −5.6 + 25i along c."]}, "run_times": {"this_property": ["r²SCAN single point with independent-particle optics (12 atoms, 224 k-points, 112-point k-mesh for the optics, 188 bands, k·p interpolation between the k-points): 2.5 min on 4 vCPUs (AMD EPYC)."]}}